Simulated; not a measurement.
{"property": "how strain changes a point defect's energies", "host": "zinc-blende CdTe", "formula": "CdTe", "defect": "Ta on a site of Cd", "symbol": "Ta_Cd", "method": "Plane-wave PAW DFT, in a supercell of 256 sites with one k-point away from Γ, Gaussian smearing of 0.01 eV and no symmetry, at 0 K and without vibrations, dispersion or spin–orbit coupling. Each charge starts from its own lowest site, structure and spin, which a search of many sites, rebonded shapes and random moves had found in r²SCAN and HSE06, without strain. Other low shapes or spins were tried again here, and any that came lower was taken. HSE06 relaxed the atoms to 0.005 eV/Å without strain, and to 0.01 at each strain of the series. DD-r²SCAN and r²SCAN each moved the atoms again, without strain. Each method has its own lattice and elastic constants, and its cutoff's middle is 390 eV in HSE06, 450 eV in DD-r²SCAN and 450 eV in r²SCAN. DD-r²SCAN is a dielectric-dependent global hybrid on r²SCAN, whose 13.3% of exact exchange is the inverse of r²SCAN's optical permittivity. Each relaxed cell was searched for lower electronic states, with an open shell's net spin held. A strained one starts from the unstrained structure and magnetic order, so another form may come lower under strain. Dipoles come from the stress less the perfect supercell's, averaged over the defect's own symmetry. Charged formation energies have Kumagai and Oba's correction, with r²SCAN's static permittivity and its slope in the strain. Their dipoles take the band edge's own slope, in place of the program's estimated offset.", "known_error": "Against measurements, and as a share of their mean size, HSE06 missed the volumes of 12 dopants in Si, Ge, GaAs and diamond by 20% on average, the pressure shifts of 16 levels in Si, Ge, GaAs and InP by 19%, and the traceless dipoles of 6 defects in Si and diamond by 26%, with every clear sign right. Most of those levels' shifts are largely the band's own. No other host was checked, and so no oxide or nitride.", "definitions": "Strain and stress are positive in tension. The conventional cell's a lies along x and its b in the plane of x and y, and tensors are listed as xx, yy, zz, yz, xz and xy. The elastic dipole is minus the formation energy's slope in the strain, with the atoms' chemical potentials fixed. The relaxation volume is that energy's slope in the pressure, where 1 Å³ is 6.24 meV/GPa. It's the crystal's change of volume at a fixed number of sites. An atom's listed neighbours are only its nearest, and may leave out bonds that are over about a tenth longer. A charged defect's values depend on where its electrons go, and have the Fermi level tied to the valence band's top unless they name the conduction band. Where a strain splits either edge, dipoles and slopes take its mean, while the series takes the highest valence state and the lowest conduction one. Under biaxial strain the crystal is a film on the named plane with a free face, and under uniaxial stress a bar along the named direction with free sides, both by linear elasticity. Slopes are for the printed orientation under each equivalent plane or direction. The series takes at each sign the one that lowers the energy most, as if the defect could turn. Each charge is oriented and turned by itself, so the difference of two charges' printed slopes needn't be a level's.", "notes": [], "host_crystal": {"space_group": "F-43m", "a_b_c_Å": {"HSE06": [6.564, 6.564, 6.564], "DD-r²SCAN": [6.542, 6.542, 6.542], "r²SCAN": [6.557, 6.557, 6.557]}, "volume_per_atom_Å3": {"HSE06": 35.35, "DD-r²SCAN": 34.99, "r²SCAN": 35.25}, "bulk_modulus_GPa": {"HSE06": 40, "DD-r²SCAN": 42, "r²SCAN": 40}, "elastic_constants_in_HSE06_GPa": {"C11": 52, "C12": 33, "C44": 20}, "band_gap_eV": {"HSE06": 1.5, "DD-r²SCAN": 1.83, "r²SCAN": 1.17}, "gap_under_pressure_meV_per_GPa": {"HSE06": 86.0, "DD-r²SCAN": 83.7, "r²SCAN": 79.7}, "dipole_to_add_per_unit_charge_for_the_conduction_band_in_HSE06_eV": [3.4, 3.4, 3.4, 0.0, 0.0, 0.0]}, "states": [{"charge": 3, "net_spin_μB": 0, "structure_in_HSE06": {"point_group_within_0.04_Å": "-43m", "in_words": "One Ta has 4 Te at 2.63 Å, and lies on a site of Cd, which in the perfect crystal has 4 neighbours at a mean 2.84 Å.", "nearest_atoms_Å": ["Ta 0.00 0.00 0.00", "Te -1.52 -1.52 -1.52", "Te 1.52 1.52 -1.52", "Te 1.52 -1.52 1.52", "Te -1.52 1.52 1.52"]}, "Bader_charges_and_volumes_in_HSE06": "Ta +1.53 e and 20.0 Å³; the perfect host's Cd +0.63 e and 24.9 Å³; the perfect host's Te -0.63 e and 45.7 Å³", "elastic_dipole_eV": {"HSE06": [7.5, 7.5, 7.5, 0.0, 0.0, 0.0], "DD-r²SCAN": [7.3, 7.3, 7.3, 0.0, 0.0, 0.0], "r²SCAN": [6.8, 6.8, 6.8, 0.0, 0.0, 0.0]}, "relaxation_volume_Å3": {"HSE06": 30.3, "DD-r²SCAN": 28.1, "r²SCAN": 26.9}, "relaxation_volume_with_the_Fermi_level_at_the_conduction_band_Å3": {"HSE06": 71.6, "DD-r²SCAN": 68.3, "r²SCAN": 65.2}, "slopes_of_the_formation_energy": {"meV_per_%_of_biaxial_strain": {"(0 0 1), (0 1 0), (1 0 0)": {"HSE06": -53, "DD-r²SCAN": -48, "r²SCAN": -44}}, "meV_per_%_of_strain_under_uniaxial_stress": {"[1 1 0], [1 -1 0], [1 0 -1], [0 1 1], [0 1 -1], [1 0 1]": {"HSE06": -26, "DD-r²SCAN": -24, "r²SCAN": -22}}}}, {"charge": 2, "net_spin_μB": 1, "structure_in_HSE06": {"point_group_within_0.04_Å": "-42m", "in_words": "One Ta has 4 Te at 2.68 Å, and lies on a site of Cd, which in the perfect crystal has 4 neighbours at a mean 2.84 Å. The largest moments, in μB, are 0.82 on Ta.", "nearest_atoms_Å": ["Ta 0.00 0.00 0.00", "Te -1.54 -1.54 -1.57", "Te 1.54 1.54 -1.57", "Te 1.54 -1.54 1.57", "Te -1.54 1.54 1.57"]}, "Bader_charges_and_volumes_in_HSE06": "Ta +1.43 e and 21.5 Å³", "elastic_dipole_eV": {"HSE06": [3.1, 3.1, 3.2, 0.0, 0.0, 0.0], "DD-r²SCAN": [3.1, 3.1, 3.2, 0.0, 0.0, 0.0], "r²SCAN": [2.8, 2.8, 3.0, 0.0, 0.0, 0.0]}, "relaxation_volume_Å3": {"HSE06": 12.7, "DD-r²SCAN": 12.0, "r²SCAN": 11.5}, "relaxation_volume_with_the_Fermi_level_at_the_conduction_band_Å3": {"HSE06": 40.3, "DD-r²SCAN": 38.8, "r²SCAN": 37.0}, "slopes_of_the_formation_energy": {"meV_per_%_of_biaxial_strain": {"(0 0 1)": {"HSE06": -20, "DD-r²SCAN": -18, "r²SCAN": -17}, "(0 1 0), (1 0 0)": {"HSE06": -23, "DD-r²SCAN": -22, "r²SCAN": -20}}, "meV_per_%_of_strain_under_uniaxial_stress": {"[1 1 0], [1 -1 0]": {"HSE06": -10, "DD-r²SCAN": -9, "r²SCAN": -8}, "[1 0 -1], [0 1 1], [0 1 -1], [1 0 1]": {"HSE06": -11, "DD-r²SCAN": -11, "r²SCAN": -10}}}}, {"charge": 1, "net_spin_μB": 2, "structure_in_HSE06": {"point_group_within_0.04_Å": "-43m", "in_words": "One Ta has 4 Te at 2.74 Å, and lies on a site of Cd, which in the perfect crystal has 4 neighbours at a mean 2.84 Å. The largest moments, in μB, are 1.58 on Ta.", "nearest_atoms_Å": ["Ta 0.00 0.00 0.00", "Te -1.58 -1.58 -1.58", "Te 1.58 1.58 -1.58", "Te 1.58 -1.58 1.58", "Te -1.58 1.58 1.58"]}, "Bader_charges_and_volumes_in_HSE06": "Ta +1.28 e and 23.3 Å³", "elastic_dipole_eV": {"HSE06": [0.4, 0.4, 0.4, 0.0, 0.0, 0.0], "DD-r²SCAN": [0.5, 0.5, 0.5, 0.0, 0.0, 0.0], "r²SCAN": [0.4, 0.4, 0.4, 0.0, 0.0, 0.0]}, "relaxation_volume_Å3": {"HSE06": 1.8, "DD-r²SCAN": 2.0, "r²SCAN": 1.5}, "relaxation_volume_with_the_Fermi_level_at_the_conduction_band_Å3": {"HSE06": 15.6, "DD-r²SCAN": 15.4, "r²SCAN": 14.3}, "slopes_of_the_formation_energy": {"meV_per_%_of_biaxial_strain": {"(0 0 1), (0 1 0), (1 0 0)": {"HSE06": -3, "DD-r²SCAN": -3, "r²SCAN": -2}}, "meV_per_%_of_strain_under_uniaxial_stress": {"[1 1 0], [1 -1 0], [1 0 -1], [0 1 1], [0 1 -1], [1 0 1]": {"HSE06": -2, "DD-r²SCAN": -2, "r²SCAN": -1}}}}], "levels": [{"transition": "(+3/+2)", "above_the_valence_band_eV": {"HSE06": 0.22, "DD-r²SCAN": 0.26, "r²SCAN": 0.07}, "growth_of_its_distance_from_the_valence_band_meV_per_GPa": {"HSE06": -109, "DD-r²SCAN": -100, "r²SCAN": -96}, "growth_of_its_distance_from_the_conduction_band_meV_per_GPa": {"HSE06": 195, "DD-r²SCAN": 184, "r²SCAN": 176}}, {"transition": "(+2/+1)", "above_the_valence_band_eV": {"HSE06": 0.49, "DD-r²SCAN": 0.5, "r²SCAN": 0.3}, "growth_of_its_distance_from_the_valence_band_meV_per_GPa": {"HSE06": -68, "DD-r²SCAN": -62, "r²SCAN": -62}, "growth_of_its_distance_from_the_conduction_band_meV_per_GPa": {"HSE06": 154, "DD-r²SCAN": 146, "r²SCAN": 142}}], "agreement_of_the_methods": "Each of the defect's volumes and slopes has 3 methods. Of the 16 that aren't close to zero, they agree on every sign, and their range is a median 12% of the largest size. They agree on the order of the charges' volumes.", "series_in_HSE06": {"hydrostatic_pressure": {"volume_change_%": [-1.5, 0.0, 1.5], "pressure_GPa": [0.61, 0.0, -0.57], "band_gap_eV": [1.552, 1.501, 1.45], "charge_+3": {"change_in_formation_energy_meV": [113, 0, -115], "the_same_at_the_conduction_band_meV": [267, 0, -267], "mean_distance_from_Ta_to_its_4_nearest_Te_Å": [2.625, 2.63, 2.633]}, "charge_+2": {"change_in_formation_energy_meV": [48, 0, -48], "the_same_at_the_conduction_band_meV": [150, 0, -149], "mean_distance_from_Ta_to_its_4_nearest_Te_Å": [2.678, 2.684, 2.69]}, "charge_+1": {"change_in_formation_energy_meV": [7, 0, -6], "the_same_at_the_conduction_band_meV": [59, 0, -57], "mean_distance_from_Ta_to_its_4_nearest_Te_Å": [2.732, 2.741, 2.749]}, "(+3/+2)_above_the_valence_band_eV": [0.153, 0.218, 0.285], "(+2/+1)_above_the_valence_band_eV": [0.45, 0.491, 0.532]}, "biaxial_strain_on_(0 0 1)_unless_another_is_named": {"strain_%": [-2.0, -1.0, 0.0, 1.0, 2.0], "stress_GPa": [-0.88, -0.43, 0.0, 0.41, 0.79], "volume_change_per_unit_strain": 0.7, "band_gap_eV": [1.487, 1.497, 1.501, 1.427, 1.356], "rise_of_the_valence_top_beyond_its_mean_slope_meV": [56, 27, 0, 48, 92], "what_spin–orbit_coupling_would_add_to_that_rise_meV": [2, 1, 0, -23, -43], "charge_+3": {"change_in_formation_energy_meV": [257, 129, 0, 88, 153], "the_same_at_the_conduction_band_meV": [216, 118, 0, -133, -280], "mean_distance_from_Ta_to_its_4_nearest_Te_Å": [2.626, 2.628, 2.63, 2.631, 2.633]}, "charge_+2": {"plane": ["(0 0 1)", "(0 0 1)", null, "(0 1 0)", "(0 1 0)"], "change_in_formation_energy_meV": [145, 72, 0, 72, 130], "the_same_at_the_conduction_band_meV": [118, 65, 0, -76, -160], "mean_distance_from_Ta_to_its_4_nearest_Te_Å": [2.68, 2.682, 2.684, 2.687, 2.691]}, "charge_+1": {"change_in_formation_energy_meV": [58, 29, 0, 44, 83], "the_same_at_the_conduction_band_meV": [45, 25, 0, -29, -62], "mean_distance_from_Ta_to_its_4_nearest_Te_Å": [2.733, 2.737, 2.741, 2.745, 2.749]}, "(+3/+2)_above_the_valence_band_eV": [0.106, 0.161, 0.218, 0.202, 0.195], "(+2/+1)_above_the_valence_band_eV": [0.404, 0.447, 0.491, 0.463, 0.444]}, "uniaxial_stress_along_[1 1 0]_unless_another_is_named": {"strain_%": [-1.0, 0.0, 1.0], "stress_GPa": [-0.42, 0.0, 0.41], "volume_change_per_unit_strain": 0.35, "band_gap_eV": [1.472, 1.501, 1.464], "rise_of_the_valence_top_beyond_its_mean_slope_meV": [40, 0, 24], "what_spin–orbit_coupling_would_add_to_that_rise_meV": [-18, 0, -5], "charge_+3": {"change_in_formation_energy_meV": [143, 0, 42], "the_same_at_the_conduction_band_meV": [57, 0, -67], "mean_distance_from_Ta_to_its_4_nearest_Te_Å": [2.629, 2.63, 2.63]}, "charge_+2": {"direction": ["[1 1 0]", null, "[1 0 -1]"], "change_in_formation_energy_meV": [88, 0, 35], "the_same_at_the_conduction_band_meV": [31, 0, -38], "mean_distance_from_Ta_to_its_4_nearest_Te_Å": [2.683, 2.684, 2.686]}, "charge_+1": {"change_in_formation_energy_meV": [41, 0, 22], "the_same_at_the_conduction_band_meV": [12, 0, -15], "mean_distance_from_Ta_to_its_4_nearest_Te_Å": [2.739, 2.741, 2.743]}, "(+3/+2)_above_the_valence_band_eV": [0.164, 0.218, 0.211], "(+2/+1)_above_the_valence_band_eV": [0.443, 0.491, 0.478]}}, "run_times": ["HSE06 relaxation and search for lower states of the perfect supercell, in the DFT code (256 atoms): 171 s on one H100.", "HSE06 relaxation and search for lower states, in the DFT code, 3 runs (256 atoms): 188 to 626 s each on one H100.", "HSE06 relaxations and searches for lower states under strain of the perfect supercell, in the DFT code, 5 runs (256 atoms): 313 to 651 s each on one H100.", "HSE06 relaxations and searches for lower states under strain, in the DFT code, 3 runs (256 atoms): 1,405 to 4,306 s each on one H100.", "r²SCAN relaxation and search for lower states of the perfect supercell, in the DFT code (256 atoms): 874 s on 32 vCPUs (Intel Xeon).", "r²SCAN relaxation, in the DFT code, 2 runs (256 atoms): 745 to 1,640 s each on 32 vCPUs (Intel Xeon 6975P-C).", "DD-r²SCAN relaxation and search for lower states of the perfect supercell, in the DFT code (256 atoms): 246 s on one H100.", "DD-r²SCAN relaxation and search for lower states, in the DFT code, 3 runs (256 atoms): 288 to 735 s each on one H100.", "r²SCAN relaxation and search for lower states, in the DFT code, 3 runs (256 atoms): 1,356 to 3,522 s each on 32 vCPUs (AMD EPYC 9755, Intel Xeon 6975P-C)."]}